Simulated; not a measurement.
{"formula": "C5H7O2Tl", "space_group": "Iba2", "property": "effective masses", "method": {"name": "r²SCAN+rVV10 without spin–orbit coupling or phonons, as the bare bands' conductivity masses, averaged over each edge's carriers at 300 K", "program": "The DFT code and BoltzTraP2 26.3.1", "known_error": "We have no test on bands as narrow as its holes', whose masses depend strongly on the functional, and whose real carriers often hop as small polarons, while in our tests the electrons' masses of 12 semiconductors were 8% off HSE06's."}, "notes": ["A carrier's mass is the harmonic mean over directions.", "The distance to the next band is the least at one k-point, among the states within 0.1 eV of the edge.", "Spin–orbit coupling on its heavy atoms can change the masses markedly.", "Values are capped at 50 mₑ. A heavier mass is only rough, and the interpolation's noise can make it far too light.", "Coordinates of k are in the reciprocal axes of the conventional cell.", "The remaining notes are on the crystal's structure and ground state.", "The gap in r²SCAN+rVV10 is typically 20 to 30% too narrow, by our tests."], "caution": "Some of these results are doubtful; see the notes after them.", "structure": {"cell": {"a": 10.941, "b": 20.308, "c": 5.34}, "sites": [["Tl", "8c", 0.1159, 0.2393, 0], ["H", "8c", 0.0086, 0.4276, 0.4585], ["H", "8c", 0.0136, 0.1075, 0.6442], ["H", "8c", 0.0859, 0.0334, 0.5462], ["H", "8c", 0.1126, 0.3941, 0.2443], ["H", "8c", 0.1496, 0.4684, 0.4063], ["H", "8c", 0.1347, 0.0754, 0.822], ["H", "8c", 0.2238, 0.0439, 0.2373], ["C", "8c", 0.1009, 0.0816, 0.6306], ["C", "8c", 0.1059, 0.4203, 0.4219], ["C", "8c", 0.1595, 0.3777, 0.625], ["C", "8c", 0.1912, 0.123, 0.4869], ["C", "8c", 0.2504, 0.4058, 0.7798], ["O", "8c", 0.1188, 0.3198, 0.6413], ["O", "8c", 0.2088, 0.1809, 0.5683]], "relaxed_in": "r²SCAN+rVV10", "starting_structure": "a measured one from the Crystallography Open Database"}, "values": {"electron_mass_mₑ": 1.6, "electron_masses_by_direction_mₑ": {"along a": 0.7, "along c": 2.3, "along b": "over 50"}, "electron_density_of_states_mass_mₑ": 2.8, "effective_density_of_conduction_states_at_300_K_per_cm3": 1.2e+20, "conduction_bottom_at": "Γ", "distance_to_the_next_conduction_band_eV": 0.07, "hole_mass_mₑ": 9.0, "hole_masses_by_direction_mₑ": {"along c": 6.1, "along a": 7.4, "along b": 30}, "hole_density_of_states_mass_mₑ": 13, "effective_density_of_valence_states_at_300_K_per_cm3": 1.2e+21, "valence_top_at": "near k = (0, 0, 0.5)", "distance_to_the_next_valence_band_eV": 0.0}, "ground_state": {"method": "r²SCAN+rVV10", "program": "dft", "energy_above_hull_meV_per_atom": 131, "magnetic_order": "none"}, "notes_on_the_results": {"notes": ["Electrons, whose edge lies at Γ: 0.70 mₑ along a, 2.30 along c and 2000 along b, with a harmonic mean of 1.61. Their density-of-states mass, with all bands and valleys, is 2.79 mₑ. At the edge's own wavevector, the next band lies 0.19 eV higher. Among the states within 0.1 eV of the edge, that vertical distance falls to about 0.07 eV.", "With spin–orbit coupling the conduction bottom is at a point near k = (0, 0.33, 0), so the electrons' masses may differ from these.", "The remaining notes are on the crystal's structure and ground state.", "Its volume ends 6% smaller than in the measured structure from which it began. The calculation leaves out thermal and zero-point expansion."]}, "run_times": {"this_property": ["r²SCAN+rVV10 single point with band energies, 5 runs (60 atoms, 24 k-points): from 20 s (bands at 23 k-points) to 2.6 min (bands at 320 k-points) on 16 vCPUs (AMD EPYC), summing to 8.0 min.", "BoltzTraP2, band interpolation and Boltzmann transport (60 atoms, 12 bands, 377 irreducible k-points): 4 s on 4 vCPUs (Intel Xeon).", "Together these used 2.1 vCPU-hours."]}}